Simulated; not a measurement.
{"material": "Si₀.₆₂₅Ge₀.₃₇₅/Si on Si₀.₂₅Ge₀.₇₅(001)", "family": "junctions of silicon, germanium and tin", "design": {"substrate": "Si0.25Ge0.75", "face": "001", "first": "Si0.625Ge0.375", "second": "Si"}, "junction": "Si₀.₆₂₅Ge₀.₃₇₅/Si on Si₀.₂₅Ge₀.₇₅(001)", "substrate": "Si0.25Ge0.75", "face": "001", "method": "VASP. Each layer is strained to the substrate's lattice and relaxed in r²SCAN+rVV10. Its band edges are HSE06's, plus the shift that spin–orbit coupling gives the valence edge in r²SCAN. A superlattice of the two, relaxed in r²SCAN, lines them up. An alloy's conduction edge is the centre of its lowest unfolded valley. Its valence edge comes from the centre of its cell's three top levels, split again by the standard three-band formula, with its parents' calculated splitting under this strain and the cell's own strength of spin–orbit coupling.", "check_against_measurements": {"summary": "Against 19 measured junctions on (001), the barrier for holes missed by 0.10 eV on average, which passed narrowly. Most were measured by only one laboratory each, 17 have pure silicon as one side, and only three differ in tin, by up to 10%. The four barriers for electrons all join silicon to alloys with at most 35% germanium, so those in germanium-rich or tin alloys are unchecked, as are junctions of germanium with its tin alloys, the (110) face and the gaps.", "properties": {"barrier for holes": {"bar": "met", "least_change_taken_as_resolved": "0.2 eV"}, "barrier for electrons": {"bar": "missed, with only four measured junctions against the six needed, though those were 0.05 eV off on average", "least_change_taken_as_resolved": "0.2 eV"}}}, "limits": "The atoms are at rest and the interfaces abrupt. Each layer is taken as coherent and uniform, whether or not it could be grown so. This method's gaps are mostly too small, by up to about 0.3 eV in cubic III–V compounds, 0.5 in cubic II–VI ones and 0.9 in ZnO, so it can close a narrow gap that is really open. Against the centre of the top levels in cells of 256 atoms, in r²SCAN without spin–orbit coupling, an alloy's valence edge was mostly within 0.04 eV, but up to 0.12 too low in alloys of very unlike anions, whose highest, partly localised level lay up to 0.18 above it. The small cell also mixes the valleys, so the conduction edge can lie 0.3 eV above the cell's lowest level, and is then uncertain by about 0.1.", "definition": "A barrier is the step in energy that a carrier meets in passing from the first layer into the second, as the mean of the superlattice's two interfaces. For electrons it is the second layer's conduction edge less the first's, and for holes the first layer's valence edge less the second's.", "barriers_eV": {"HSE06": {"electrons": -0.316, "holes": 0.161}, "HSE06 with spin–orbit coupling": {"electrons": -0.316, "holes": 0.178}}, "alignment_as_calculated": "of type II, with electrons in the second layer and holes in the first, whose edges lie 0.45 eV apart, though its smaller barrier is near enough to zero for the method's error to change the type", "first_layer": {"material": "Si0.625Ge0.375", "cell": "one special quasirandom structure of 32 atoms", "unstrained_a_by_Vegards_law_A": 5.514, "mean_strain_in_plane_percent": 1.49, "strain_along_growth_axis_percent": -1.35, "mean_tensile_stress_in_plane_GPa": 2.7, "mean_bond_lengths_A": {"Ge–Ge": 2.45, "Si–Ge": 2.409, "Si–Si": 2.374}, "band_gap_eV": {"HSE06": 0.783, "HSE06 with spin–orbit coupling": 0.765}, "HSE06_valleys_above_conduction_edge_eV": {"Δ": [0.29, 0.28, 0.0], "X": [0.39, 0.36, 0.16], "L": [0.65, 0.66, 0.65, 0.65], "Γ": [1.78]}, "splitting_of_top_two_valence_bands_from_its_parents_under_this_strain_eV": 0.161, "small_cells_own_highest_level_above_the_valence_edge_eV": 0.002, "structure_before_relaxing": {"cell_A": [[7.914, 0.0, 0.0], [0.0, 7.914, 0.0], [0.0, 0.0, 10.876]], "symbols": ["Si", "Si", "Si", "Si", "Si", "Si", "Si", "Ge", "Si", "Si", "Si", "Si", "Si", "Si", "Ge", "Ge", "Ge", "Si", "Si", "Si", "Ge", "Si", "Ge", "Ge", "Ge", "Ge", "Ge", "Si", "Ge", "Ge", "Si", "Si"], "positions_A": [[0.0, 0.0, 0.68], [1.978, 0.0, 2.039], [1.978, 1.978, 3.399], [0.0, 1.978, 4.758], [0.0, 0.0, 6.118], [1.978, 0.0, 7.477], [1.978, 1.978, 8.837], [0.0, 1.978, 10.196], [0.0, 3.957, 0.68], [1.978, 3.957, 2.039], [1.978, 5.935, 3.399], [0.0, 5.935, 4.758], [0.0, 3.957, 6.118], [1.978, 3.957, 7.477], [1.978, 5.935, 8.837], [0.0, 5.935, 10.196], [3.957, 0.0, 0.68], [5.935, 0.0, 2.039], [5.935, 1.978, 3.399], [3.957, 1.978, 4.758], [3.957, 0.0, 6.118], [5.935, 0.0, 7.477], [5.935, 1.978, 8.837], [3.957, 1.978, 10.196], [3.957, 3.957, 0.68], [5.935, 3.957, 2.039], [5.935, 5.935, 3.399], [3.957, 5.935, 4.758], [3.957, 3.957, 6.118], [5.935, 3.957, 7.477], [5.935, 5.935, 8.837], [3.957, 5.935, 10.196]]}, "structure_after_relaxing": {"cell_A": [[7.914, 0.0, 0.0], [0.0, 7.914, 0.0], [0.0, 0.0, 10.879]], "symbols": ["Si", "Si", "Si", "Si", "Si", "Si", "Si", "Ge", "Si", "Si", "Si", "Si", "Si", "Si", "Ge", "Ge", "Ge", "Si", "Si", "Si", "Ge", "Si", "Ge", "Ge", "Ge", "Ge", "Ge", "Si", "Ge", "Ge", "Si", "Si"], "positions_A": [[0.008, 0.004, 0.734], [1.953, -0.007, 2.077], [1.968, 1.974, 3.399], [0.004, 1.97, 4.765], [0.008, -0.002, 6.116], [1.952, 0.024, 7.463], [1.963, 1.974, 8.792], [0.038, 1.972, 10.228], [0.029, 3.955, 0.706], [1.954, 3.964, 2.075], [1.964, 5.94, 3.406], [0.037, 5.941, 4.787], [0.028, 3.956, 6.089], [1.952, 3.933, 7.461], [1.989, 5.94, 8.813], [-0.019, 5.944, 10.233], [3.95, -0.022, 0.711], [5.961, 0.025, 2.058], [5.946, 1.953, 3.425], [3.953, 1.97, 4.712], [3.948, 0.003, 6.107], [5.96, -0.029, 7.458], [5.952, 1.953, 8.818], [3.921, 1.971, 10.17], [3.928, 3.981, 0.682], [5.962, 3.93, 2.056], [5.951, 5.961, 3.433], [3.922, 5.942, 4.734], [3.926, 3.952, 6.08], [5.961, 3.987, 7.457], [5.925, 5.961, 8.84], [3.974, 5.945, 10.178]]}}, "second_layer": {"material": "Si", "cell": "four atoms", "unstrained_a_by_Vegards_law_A": 5.432, "mean_strain_in_plane_percent": 3.02, "strain_along_growth_axis_percent": -2.31, "mean_tensile_stress_in_plane_GPa": 5.1, "mean_bond_lengths_A": {"Si–Si": 2.382}, "band_gap_eV": {"HSE06": 0.628, "HSE06 with spin–orbit coupling": 0.627}, "HSE06_valleys_above_conduction_edge_eV": {"Δ": [0.49, 0.49, -0.0], "X": [0.63, 0.63, 0.2], "L": [1.12, 1.12, 1.12, 1.12], "Γ": [2.3]}, "r2SCAN_splitting_of_top_two_valence_bands_eV": 0.356, "structure_before_relaxing": {"cell_A": [[3.957, 0.0, 0.0], [0.0, 3.957, 0.0], [0.0, 0.0, 5.282]], "symbols": ["Si", "Si", "Si", "Si"], "positions_A": [[0.0, 0.0, 0.66], [1.978, 0.0, 1.981], [1.978, 1.978, 3.301], [0.0, 1.978, 4.622]]}, "structure_after_relaxing": {"cell_A": [[3.957, 0.0, 0.0], [0.0, 3.957, 0.0], [0.0, 0.0, 5.306]], "symbols": ["Si", "Si", "Si", "Si"], "positions_A": [[-0.0, 0.0, 0.663], [1.978, -0.0, 1.99], [1.978, 1.978, 3.316], [0.0, 1.978, 4.643]]}}, "superlattice_before_relaxing": {"cell_A": [[7.914, 0.0, 0.0], [0.0, 7.914, 0.0], [0.0, 0.0, 32.237]], "symbols": ["Si", "Si", "Si", "Si", "Si", "Si", "Si", "Ge", "Si", "Si", "Si", "Si", "Si", "Si", "Ge", "Ge", "Ge", "Si", "Si", "Si", "Ge", "Si", "Ge", "Ge", "Ge", "Ge", "Ge", "Si", "Ge", "Ge", "Si", "Si", "Si", "Si", "Si", "Si", "Si", "Si", "Si", "Si", "Ge", "Si", "Si", "Si", "Ge", "Ge", "Ge", "Si", "Si", "Si", "Si", "Si", "Si", "Si", "Si", "Si", "Si", "Si", "Si", "Si", "Si", "Si", "Si", "Si", "Si", "Si", "Si", "Si", "Si", "Si", "Si", "Si", "Si", "Si", "Si", "Si", "Si", "Si", "Si", "Si", "Si", "Si", "Si", "Si", "Si", "Si", "Si", "Si", "Si", "Si", "Si", "Si", "Si", "Si", "Si", "Si"], "positions_A": [[0.008, 0.004, 0.734], [1.953, 7.907, 2.077], [1.968, 1.974, 3.399], [0.004, 1.97, 4.765], [0.008, 7.912, 6.116], [1.952, 0.024, 7.463], [1.963, 1.974, 8.792], [0.038, 1.972, 10.228], [0.029, 3.955, 0.706], [1.954, 3.964, 2.075], [1.964, 5.94, 3.406], [0.037, 5.941, 4.787], [0.028, 3.956, 6.089], [1.952, 3.933, 7.461], [1.989, 5.94, 8.813], [7.895, 5.944, 10.233], [3.95, 7.892, 0.711], [5.961, 0.025, 2.058], [5.946, 1.953, 3.425], [3.953, 1.97, 4.712], [3.948, 0.003, 6.107], [5.96, 7.885, 7.458], [5.952, 1.953, 8.818], [3.921, 1.971, 10.17], [3.928, 3.981, 0.682], [5.962, 3.93, 2.056], [5.951, 5.961, 3.433], [3.922, 5.942, 4.734], [3.926, 3.952, 6.08], [5.961, 3.987, 7.457], [5.925, 5.961, 8.84], [3.974, 5.945, 10.178], [0.008, 0.004, 11.613], [1.953, 7.907, 12.955], [1.968, 1.974, 14.278], [0.004, 1.97, 15.644], [0.029, 3.955, 11.585], [1.954, 3.964, 12.954], [1.964, 5.94, 14.284], [0.037, 5.941, 15.666], [3.95, 7.892, 11.59], [5.961, 0.025, 12.937], [5.946, 1.953, 14.304], [3.953, 1.97, 15.591], [3.928, 3.981, 11.561], [5.962, 3.93, 12.935], [5.951, 5.961, 14.312], [3.922, 5.942, 15.613], [0.0, 0.0, 16.982], [1.978, 0.0, 18.308], [1.978, 1.978, 19.635], [0.0, 1.978, 20.961], [0.0, 0.0, 22.288], [1.978, 0.0, 23.614], [1.978, 1.978, 24.941], [0.0, 1.978, 26.268], [0.0, 0.0, 27.594], [1.978, 0.0, 28.921], [1.978, 1.978, 30.247], [0.0, 1.978, 31.574], [0.0, 3.957, 16.982], [1.978, 3.957, 18.308], [1.978, 5.935, 19.635], [0.0, 5.935, 20.961], [0.0, 3.957, 22.288], [1.978, 3.957, 23.614], [1.978, 5.935, 24.941], [0.0, 5.935, 26.268], [0.0, 3.957, 27.594], [1.978, 3.957, 28.921], [1.978, 5.935, 30.247], [0.0, 5.935, 31.574], [3.957, 0.0, 16.982], [5.935, 0.0, 18.308], [5.935, 1.978, 19.635], [3.957, 1.978, 20.961], [3.957, 0.0, 22.288], [5.935, 0.0, 23.614], [5.935, 1.978, 24.941], [3.957, 1.978, 26.268], [3.957, 0.0, 27.594], [5.935, 0.0, 28.921], [5.935, 1.978, 30.247], [3.957, 1.978, 31.574], [3.957, 3.957, 16.982], [5.935, 3.957, 18.308], [5.935, 5.935, 19.635], [3.957, 5.935, 20.961], [3.957, 3.957, 22.288], [5.935, 3.957, 23.614], [5.935, 5.935, 24.941], [3.957, 5.935, 26.268], [3.957, 3.957, 27.594], [5.935, 3.957, 28.921], [5.935, 5.935, 30.247], [3.957, 5.935, 31.574]]}, "superlattice_after_relaxing": {"cell_A": [[7.914, 0.0, 0.0], [0.0, 7.914, 0.0], [0.0, 0.0, 32.237]], "symbols": ["Si", "Si", "Si", "Si", "Si", "Si", "Si", "Ge", "Si", "Si", "Si", "Si", "Si", "Si", "Ge", "Ge", "Ge", "Si", "Si", "Si", "Ge", "Si", "Ge", "Ge", "Ge", "Ge", "Ge", "Si", "Ge", "Ge", "Si", "Si", "Si", "Si", "Si", "Si", "Si", "Si", "Si", "Si", "Ge", "Si", "Si", "Si", "Ge", "Ge", "Ge", "Si", "Si", "Si", "Si", "Si", "Si", "Si", "Si", "Si", "Si", "Si", "Si", "Si", "Si", "Si", "Si", "Si", "Si", "Si", "Si", "Si", "Si", "Si", "Si", "Si", "Si", "Si", "Si", "Si", "Si", "Si", "Si", "Si", "Si", "Si", "Si", "Si", "Si", "Si", "Si", "Si", "Si", "Si", "Si", "Si", "Si", "Si", "Si", "Si"], "positions_A": [[0.003, 0.006, 0.697], [1.945, 7.917, 2.059], [1.962, 1.972, 3.398], [0.003, 1.97, 4.766], [0.008, 7.91, 6.114], [1.952, 0.024, 7.461], [1.961, 1.974, 8.792], [0.04, 1.971, 10.235], [0.03, 3.952, 0.677], [1.945, 3.954, 2.067], [1.961, 5.942, 3.387], [0.04, 5.942, 4.78], [0.029, 3.958, 6.086], [1.953, 3.933, 7.459], [1.989, 5.94, 8.814], [7.896, 5.945, 10.241], [3.954, 7.917, 0.706], [5.969, 0.024, 2.049], [5.951, 1.952, 3.418], [3.954, 1.969, 4.704], [3.947, 0.003, 6.102], [5.96, 7.884, 7.456], [5.953, 1.952, 8.819], [3.919, 1.97, 10.172], [3.926, 3.955, 0.685], [5.97, 3.931, 2.048], [5.953, 5.962, 3.427], [3.919, 5.943, 4.723], [3.925, 3.952, 6.072], [5.961, 3.989, 7.455], [5.926, 5.962, 8.842], [3.974, 5.945, 10.18], [0.01, 0.004, 11.627], [1.957, 7.905, 12.975], [1.977, 1.979, 14.291], [0.006, 1.974, 15.637], [0.029, 3.956, 11.596], [1.957, 3.967, 12.964], [1.972, 5.935, 14.311], [0.028, 5.939, 15.671], [3.948, 7.891, 11.597], [5.957, 0.026, 12.946], [5.936, 1.953, 14.318], [3.951, 1.973, 15.63], [3.927, 3.982, 11.564], [5.958, 3.929, 12.944], [5.943, 5.962, 14.32], [3.93, 5.939, 15.654], [0.01, 0.006, 16.982], [1.982, 0.006, 18.312], [1.98, 1.98, 19.638], [-0.002, 1.979, 20.957], [-0.001, -0.001, 22.284], [1.979, 0.0, 23.612], [1.979, 1.979, 24.942], [-0.001, 1.979, 26.268], [-0.002, -0.001, 27.593], [1.975, -0.001, 28.917], [1.971, 1.973, 30.242], [0.01, 1.976, 31.591], [0.005, 3.95, 16.974], [1.982, 3.951, 18.302], [1.98, 5.933, 19.627], [-0.001, 5.935, 20.954], [-0.001, 3.958, 22.285], [1.979, 3.957, 23.612], [1.979, 5.935, 24.941], [-0.001, 5.935, 26.267], [-0.0, 3.958, 27.596], [1.975, 3.959, 28.926], [1.97, 5.941, 30.252], [0.004, 5.938, 31.601], [3.947, 0.004, 16.972], [5.932, 0.001, 18.292], [5.934, 1.979, 19.624], [3.96, 1.979, 20.959], [3.958, -0.001, 22.285], [5.935, -0.0, 23.614], [5.935, 1.979, 24.941], [3.958, 1.979, 26.272], [3.96, -0.001, 27.599], [5.939, 0.0, 28.93], [5.944, 1.979, 30.261], [3.948, 1.975, 31.554], [3.952, 3.953, 16.964], [5.932, 3.956, 18.291], [5.934, 5.935, 19.622], [3.958, 5.935, 20.956], [3.958, 3.958, 22.286], [5.935, 3.957, 23.614], [5.935, 5.935, 24.941], [3.958, 5.935, 26.271], [3.958, 3.958, 27.602], [5.939, 3.957, 28.93], [5.945, 5.935, 30.262], [3.953, 5.94, 31.563]]}, "run_times": ["r²SCAN+rVV10 relaxation of a strained layer in VASP, 2 runs (4 to 32 atoms): 34 to 1,139 s each on 16 vCPUs (AMD EPYC).", "r²SCAN and HSE06 levels of a strained layer in VASP, 2 runs (4 to 32 atoms): 13 to 984 s each on 16 vCPUs (AMD EPYC, Intel Xeon).", "r²SCAN levels of a strained layer, without and with spin–orbit coupling, in VASP, 2 runs (4 to 32 atoms): 20 to 597 s each on 16 vCPUs (AMD EPYC).", "r²SCAN relaxation of the superlattice in VASP (96 atoms): 380 s on 60 vCPUs (Intel Xeon)."]}